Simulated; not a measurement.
{"formula": "CoPSe", "space_group": "Pbca", "property": "surface energy and band edges", "of": {"face": "(1 0 0)", "termination": "PSe, with Co at 0.61 Å beneath it as cut"}, "method": {"name": "r²SCAN on a slab, with HSE06 for the band edges that are marked so", "program": "dft", "known_error": "In our tests on ten faces, ionisation energies were on average 0.4 eV off in HSE06 and 0.8 in r²SCAN, and up to 1.1 and 1.7 too low (MgO), and seven faces' affinities 0.3 and 0.4 eV off on average, and up to 0.9 and 1.2; the surface energy is untested."}, "notes": ["The slab has no spin, so any moment that Co would take up at the face is left out.", "The band edges are the crystal's own, and leave out the face's states in the gap.", "The cut breaks 6.3 Co–P (2.25 Å) and 6.3 Co–Se (2.37 Å) bonds per nm², for the two new faces together.", "The slab is bare and stoichiometric. A learned potential (PET-OMat) chose its cut and starting positions, from which r²SCAN relaxed it, with its middle held. A reconstruction may have been missed."], "caution": "Some of these results are doubtful; see the notes after them.", "structure": {"cell": {"a": 5.577, "b": 5.659, "c": 11.191}, "sites": [["Co", "8c", 0.0135, 0.1787, 0.1198], ["P", "8c", 0.1264, 0.6807, 0.5648], ["Se", "8c", 0.1184, 0.0703, 0.3237]], "relaxed_in": "r²SCAN", "starting_structure": "a calculated one from the Materials Project", "slab": {"atoms": 72, "thickness_A": 16.7, "surface_cell": {"a": 5.66, "b": 11.19, "gamma": 90.0}}}, "values": {"surface_energy_J_per_m2": 1.21, "ionisation_energy_eV": 5.46, "electron_affinity_eV": 4.6, "ionisation_energy_hse06_eV": 5.75, "electron_affinity_hse06_eV": 4.29, "gap_at_face_eV": 0.52, "filled_surface_states_above_valence_top_eV": 0.13, "empty_surface_states_below_conduction_bottom_eV": 0.21, "tensile_surface_stress_averaged_over_directions_N_per_m": -0.3, "outer_atoms_move_out_from_slab_middle_A": {"Se": 0.06, "P": -0.19}}, "ground_state": {"method": "r²SCAN", "program": "dft", "energy_above_hull_meV_per_atom": 0, "magnetic_order": "none"}, "notes_on_the_results": {"notes": ["The band edges in HSE06 rest on its gap for the crystal, of 1.47 eV. If this gap lies between the filled and the empty d levels of Co, HSE06 may overstate it, since in pyrite it sets such levels over 1 eV farther apart than GW does (Zhang and Jiang, 2021, Front. Chem. 9, 747972).", "The remaining notes are on the crystal's structure and ground state.", "At its size, the gap in r²SCAN is typically 20 to 40% too narrow, by our tests, and can be under half the real one."]}, "run_times": {"this_property": ["The learned potential PET-OMat, first guess at the structure, which DFT may not use (24 atoms): 12 s on 4 vCPUs (AMD EPYC).", "The learned potential PET-OMat, screening and relaxations of candidate slabs, 4 runs: from 46 s (at most 128 atoms, 1 face) to 4.5 min (at most 128 atoms, 13 faces) on 16 vCPUs (AMD EPYC), summing to 9.2 min.", "r²SCAN relaxation in a fixed cell, 6 runs (cell with vacuum): from 20 s (24 atoms, 16 k-points, 6 steps) to 47 s (72 atoms, 8 k-points, 5 steps) on 16 vCPUs (AMD EPYC), summing to 3.6 min.", "r²SCAN single point, 5 runs: from 13 s (24 atoms, 9 k-points, cell with vacuum) to 36 s (24 atoms, 30 k-points, cell with vacuum) on 4 vCPUs (AMD EPYC), summing to 2.4 min.", "r²SCAN single point, 7 runs: from 11 s (48 atoms, 6 k-points, cell with vacuum) to 49 s (72 atoms, 18 k-points, cell with vacuum) on 16 vCPUs (AMD EPYC), summing to 3.4 min.", "r²SCAN single point with band energies, 3 runs (cell with vacuum): from 78 s (48 atoms, 30 k-points, bands at 28 k-points) to 2.1 min (72 atoms, 15 k-points, bands at 18 k-points) on 16 vCPUs (AMD EPYC), summing to 4.9 min.", "r²SCAN single point with band energies, 2 runs (24 atoms, bands at 1 k-point): 24 s (64 k-points) and 25 s (75 k-points) on 4 vCPUs (AMD EPYC).", "HSE06 single point with band energies (24 atoms, 75 k-points, bands at 6 k-points): 55 s on 32 vCPUs (AMD EPYC).", "HSE06 single point, 3 runs (cell with vacuum): from 39 s (24 atoms, 9 k-points) to 2.4 min (48 atoms, 6 k-points) on 16 vCPUs (AMD EPYC), summing to 5.4 min.", "Together these used 7.8 vCPU-hours.", "These runs were for 3 cuts of its faces together."]}}